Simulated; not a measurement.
{"formula": "La2Pd6Zn", "space_group": "P-3m1", "property": "relaxed structure and formation energy", "method": {"name": "r²SCAN", "program": "dft", "known_error": "On alloys and other crystals with few anions or none in our tests, it missed measured formation enthalpies by 0.05 eV per atom and volumes by 1.5% on average. Its competing phases and elements may have used any of our builds. Put on one zero, their energies agreed within 0.13 meV per atom in nine of ten, but about one magnetic run in fifty ended in another state."}, "notes": ["A learned potential took the relaxation's first steps, and DFT finished it. No distortion of lower symmetry was looked for, except any that an order of spins or orbitals brings, so the crystal may be unstable against one.", "The hull is built from a list of measured and predicted phases of these elements, in the same method. Most of those were relaxed by a learned potential and then loosely by DFT, which in a few left the potential's cell as it was.", "In our tests the cohesive energies of 22 transition metals missed by 0.4 eV per atom on average, and a compound carries its elements' errors in proportion.", "The states at the Fermi level are averaged over about 0.1 eV.", "The formation energy is relative to double hcp La, fcc Pd (ferromagnetic in r²SCAN, unlike the real metal; the moments lower that metal by about 10 meV per Pd atom) and hcp Zn.", "Our list of phases has no other structure of this formula, so none was compared."], "structure": {"cell": {"a": 5.76, "c": 5.927}, "sites": [["La", "2d", "1/3", "2/3", 0.1935], ["Pd", "6i", 0.1717, 0.8283, 0.6888], ["Zn", "1a", 0, 0, 0]], "relaxed_in": "r²SCAN", "before_relaxation": {"source": "a calculated one from the Alexandria database", "space_group": "P-3m1", "cell": {"a": 5.817, "c": 5.934}, "sites": [["La", "2d", "1/3", "2/3", 0.1918], ["Pd", "6i", 0.1726, 0.8274, 0.6886], ["Zn", "1a", 0, 0, 0]]}}, "values": {"formation_energy_eV_per_atom": -0.8, "energy_above_hull_meV_per_atom": 19, "cohesive_energy_eV_per_atom": 4.57, "band_gap_eV": 0.0, "states_at_fermi_level_per_eV_per_atom": 0.26, "unenhanced_sommerfeld_coefficient_mJ_per_K2_per_mol_of_atoms": 0.6, "density_g_per_cm3": 9.57, "volume_Å3_per_atom": 18.92, "magnetic_order": "none", "dimensions_of_bonding": 3, "is_polar": false, "nearest_neighbours_Å": {"Pd–Zn": 2.52, "La–Pd": 2.96}, "neighbours": {"La": "12 Pd (6 at 2.96, 3 at 3.35 and 3 at 3.40 Å), 3 Zn at 3.52 Å and 3 La at 4.04 Å", "Pd": "1 Zn at 2.52 Å, 6 Pd (2 at 2.79, 2 at 2.82 and 2 at 2.97 Å) and 4 La (2 at 2.96, 1 at 3.35 and 1 at 3.40 Å)", "Zn": "6 Pd at 2.52 Å"}, "lowest_mixture_of_other_formulas": [{"formula": "La4Pd12Zn", "space_group": "Im-3m", "share_of_atoms": 0.756, "formation_energy_eV_per_atom": -0.84, "structure_is_by_analogy": true}, {"formula": "La6Pd13Zn4", "space_group": "Im-3m", "share_of_atoms": 0.17, "formation_energy_eV_per_atom": -0.825, "structure_is_from": "the Materials Project"}, {"formula": "PdZn", "space_group": "P4/mmm", "share_of_atoms": 0.074, "formation_energy_eV_per_atom": -0.596, "structure_is_from": "the Materials Project"}], "energy_above_that_mixture_meV_per_atom": 19}, "notes_on_the_results": {"notes": ["The relaxed crystal is itself among the listed phases, one from Alexandria.", "No lower state came from starting with parallel spins.", "Its electrons could fill whole bands, but these overlap the next by at least 1.43 eV."]}, "run_times": {"relaxation_and_ground_state": ["The learned potential PET-MAD, first guess at the structure, which DFT may not use (9 atoms): 20 s on 4 vCPUs (AMD EPYC).", "r²SCAN single point, 5 runs (9 atoms): from 6 s (4×4×4 k-mesh, spin-polarised) to 16 s (675 k-points) on 4 vCPUs (AMD EPYC), summing to 52 s.", "r²SCAN relaxation (9 atoms, 336 k-points, 6 steps): 10 s on 16 vCPUs (AMD EPYC).", "r²SCAN single point with band energies (9 atoms, 336 k-points, bands at 189 k-points): 10 s on 16 vCPUs (AMD EPYC).", "Together these used 10 vCPU-minutes."]}}